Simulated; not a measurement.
{"formula": "CuGe2P3", "space_group": "Cc", "property": "electric field gradients and quadrupole couplings", "method": {"name": "r²SCAN", "program": "dft", "known_error": "In our tests on 74 crystals, 83 quadrupole couplings of various elements lay typically 10% from the measured ones, and within 25% four times in five, though small ones can be far off."}, "notes": ["The gradients are for atoms at rest. Vzz is the tensor's principal value of largest size. A coupling is the size of eQVzz/h, for the isotope's tabulated quadrupole moment Q (Stone, IAEA, INDC(NDS)-0833, 2021). A site's number counts its element's sites in the structure's order."], "caution": "Some of these results are doubtful; see the notes after them.", "values": {"sites": {"Cu": {"Vzz_1e21_V_per_m2": -1.8, "asymmetry": 0.94, "Vzz_axis": "towards a neighbouring P", "isotope": "63Cu", "quadrupole_coupling_size_MHz": 9.55, "highest_NQR_line_MHz": 5.43}, "Ge1": {"Vzz_1e21_V_per_m2": -4.99, "asymmetry": 0.12, "isotope": "73Ge", "quadrupole_coupling_size_MHz": 23.7, "highest_NQR_line_MHz": 3.94}, "Ge2": {"Vzz_1e21_V_per_m2": -5.05, "asymmetry": 0.09, "isotope": "73Ge", "quadrupole_coupling_size_MHz": 23.9, "highest_NQR_line_MHz": 3.99}, "P1": {"Vzz_1e21_V_per_m2": -9.61, "asymmetry": 0.62}, "P2": {"Vzz_1e21_V_per_m2": -7.43, "asymmetry": 0.02}, "P3": {"Vzz_1e21_V_per_m2": -7.02, "asymmetry": 0.04}}}, "structure": {"cell": {"a": 6.535, "b": 11.348, "c": 6.549, "beta": 109.2}, "sites": [["Cu", "4a", 0, 0.0843, 0], ["Ge", "4a", 0.0035, 0.2477, 0.4945], ["Ge", "4a", 0.4824, 0.0823, 0.493], ["P", "4a", 0.1103, 0.078, 0.3638], ["P", "4a", 0.1195, 0.2469, 0.8781], ["P", "4a", 0.1354, 0.4179, 0.3748]], "relaxed_in": "r²SCAN", "starting_structure": "a calculated one from the Alexandria database"}, "ground_state": {"method": "r²SCAN", "program": "dft", "energy_above_hull_meV_per_atom": 0, "magnetic_order": "none"}, "notes_on_the_results": {"notes": ["By Löwdin's projections, Cu's d orbitals hold 9.71 electrons, and dxy + dx²−y² − (dxz + dyz)/2 − dz² is −0.01, with z along the axis of Vzz. These counts move charge from anions to cations, so they compare only between sites with like neighbours, and to about 0.03 electron. A positive imbalance makes Vzz more positive, but uneven p orbitals, which aren't counted, often outweigh it.", "Where the asymmetry is near 1, Vzz's sign and axis say little.", "The remaining notes are on the crystal's structure and ground state.", "In r²SCAN, a gap as narrow as this crystal's is often half the real one, or less."]}, "run_times": {"this_property": ["r²SCAN single point with electric field gradients (12 atoms, 192 k-points): 29 s on 4 vCPUs (AMD EPYC).", "r²SCAN single point (12 atoms, 192 k-points): 34 s on 4 vCPUs (AMD EPYC).", "Together these used 4.2 vCPU-minutes."]}}